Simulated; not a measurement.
{"material": "Mg(0001) on C(110) (diamond structure)", "family": "metal films on covalent crystals", "design": {"metal": "Mg(0001)", "substrate": "diamond(110)"}, "interface": "Mg(0001) on C(110) (diamond structure)", "metal_structure": "hcp", "model": "A clean film on a clean face, at 0 K. It is strained to a common cell with at least six of its atoms to a layer, and never to a smaller one or a multiple of that, even where the two lattices match, so it usually meets the face at many different sites. The work of adhesion is the work to part them, or twice the metal's surface energy if that is less. The contact angle follows from it by the Young–Dupré equation.", "method": "r²SCAN+rVV10 with PAW at 450 eV, in the DFT code. The learned potential PET-MAD searched for the face's reconstruction and the film's placing, and DFT relaxed the lowest that it found, with the ceramic's lower half held and the film's outer layers rigid. There is no dipole correction. Each material's crystal and surface energy, and an insulator's band edges, were calculated once beforehand, and aren't among this design's timed runs.", "check_against_measurements": {"summary": "This method failed its check. The work of adhesion was compared with published wetting, mostly read at second hand. Nearly all is of liquid drops, whose works were divided by 0.78, the median ratio of the liquids' measured tensions to the calculated surface energies. On 27 pairs, changes were 0.65 J/m² off, where 0.45 was allowed and predicting none gives 0.61, and the values were 0.7 J/m² too high on average, perhaps because the measured faces were oxidised. Changes of metal on one crystal were 0.44 off, against 0.70, and changes of crystal 0.92, against 0.36. The angle was not scored, and the height and the barrier are unchecked. Only six of the listed crystals were compared, and no film of Sb, Bi or a compound.", "properties": {}}, "caution": "Some of these results are doubtful; see the notes after them.", "work_of_adhesion_J_per_m2": 1.33, "work_to_part_J_per_m2": 3.1, "work_to_part_before_sides_relax_J_per_m2": 4.18, "work_to_part_by_PET_MAD_J_per_m2": 2.64, "given_back_as_sides_relax_J_per_m2": {"film": 0.37, "ceramic": 0.7}, "contact_angle_degrees": 0, "metal_surface_energy_J_per_m2": 0.66, "ceramic_surface_energy_mean_of_both_faces_J_per_m2": 5.98, "first_layer_above_highest_ceramic_atom_angstrom": 1.65, "first_layer_to_nearest_ceramic_atom": {"Mg–C": {"least_angstrom": 2.14, "mean_angstrom": 2.19, "film_atoms": 10, "film_atoms_near_the_least": 10, "near_means_within_angstrom": 0.35}}, "in_the_top_angstrom_of_a_cell_of_the_bare_face": "4 C", "area_angstrom2": 89.5, "film_principal_strains": [0.0577, -0.0359], "angle_as_laid_between_film_shortest_in_plane_bond_and_face_shortest_repeat_degrees": 8.9, "k_mesh": [4, 2, 1], "electron_barrier_with_HSE06_edges_eV": 4.09, "ceramic_HSE06_gap_on_its_mesh_eV": 5.34, "barrier_range_over_the_middle_atoms_eV": 0.25, "barrier_definition": "The bulk's HSE06 conduction edge, lined up on the electrostatic potential at the slab's middle atoms, less the slab's r²SCAN+rVV10 Fermi level. The range is the span of those atoms' line-ups. That span is between single sites of a thin, relaxed slab, and isn't the mean's error. In 173 test designs the innermost atoms alone moved the mean by at most about 0.25 eV.", "bulk_HSE06_and_r2SCAN_edges_seconds_on_16_CPUs": 7, "structure_relaxed_by_PET_MAD": {"cell_angstrom": [[5.032, 3.558, 0.0], [-10.064, 10.674, 0.0], [0.0, 0.0, 27.799]], "elements": ["C", "C", "C", "C", "C", "C", "C", "C", "C", "C", "C", "C", "C", "C", "C", "C", "C", "C", "C", "C", "C", "C", "C", "C", "C", "C", "C", "C", "C", "C", "C", "C", "C", "C", "C", "C", "C", "C", "C", "C", "C", "C", "C", "C", "C", "C", "C", "C", "C", "C", "C", "C", "C", "C", "C", "C", "C", "C", "C", "C", "C", "C", "C", "C", "C", "C", "C", "C", "C", "C", "C", "C", "C", "C", "C", "C", "C", "C", "C", "C", "C", "C", "C", "C", "C", "C", "C", "C", "C", "C", "C", "C", "C", "C", "C", "C", "C", "C", "C", "C", "C", "C", "C", "C", "C", "C", "C", "C", "C", "C", "C", "C", "C", "C", "C", "C", "C", "C", "C", "C", "C", "C", "C", "C", "C", "C", "C", "C", "C", "C", "C", "C", "C", "C", "C", "C", "C", "C", "C", "C", "Mg", "Mg", "Mg", "Mg", "Mg", "Mg", "Mg", "Mg", "Mg", "Mg", "Mg", "Mg", "Mg", "Mg", "Mg", "Mg", "Mg", "Mg", "Mg", "Mg", "Mg", "Mg", "Mg", "Mg", "Mg", "Mg", "Mg", "Mg", "Mg", "Mg", "Mg", "Mg", "Mg", "Mg", "Mg", "Mg", "Mg", "Mg", "Mg", "Mg"], "positions_angstrom": [[-1.258, 9.891, 5.503], [-6.29, 9.891, 5.503], [3.774, 2.775, 5.503], [-1.258, 2.775, 5.503], [-1.258, 6.333, 5.503], [-3.774, 9.891, 5.503], [-8.805, 9.891, 5.503], [1.258, 2.775, 5.503], [1.258, 6.333, 5.503], [-3.774, 6.333, 5.503], [-2.516, 7.011, 5.5], [-2.516, 10.569, 5.5], [-7.547, 10.569, 5.5], [2.516, 3.453, 5.5], [-2.516, 3.453, 5.5], [-5.032, 7.011, 5.5], [-5.032, 10.569, 5.5], [-5.032, 14.127, 5.5], [0.0, 3.453, 5.5], [0.0, 7.011, 5.5], [-5.032, 8.039, 6.558], [-5.032, 11.598, 6.558], [0.0, 0.923, 6.558], [0.0, 4.481, 6.558], [0.0, 8.039, 6.558], [-2.516, 8.039, 6.558], [-7.548, 8.039, 6.558], [-7.548, 11.598, 6.558], [2.516, 4.481, 6.558], [-2.516, 4.481, 6.558], [-1.258, 8.861, 6.558], [-6.29, 8.861, 6.558], [-6.29, 12.419, 6.558], [-1.258, 1.745, 6.558], [-1.258, 5.303, 6.558], [-3.774, 8.861, 6.558], [-3.774, 12.419, 6.558], [1.258, 1.745, 6.558], [1.258, 5.303, 6.558], [-3.774, 5.303, 6.558], [-1.258, 9.788, 7.852], [-6.29, 9.788, 7.852], [3.774, 2.672, 7.852], [-1.258, 2.672, 7.852], [-1.258, 6.23, 7.852], [-3.774, 9.788, 7.852], [-8.806, 9.788, 7.852], [1.258, 2.672, 7.852], [1.258, 6.23, 7.852], [-3.774, 6.23, 7.852], [-2.516, 7.113, 7.852], [-2.516, 10.671, 7.852], [-7.548, 10.671, 7.852], [2.516, 3.555, 7.852], [-2.516, 3.555, 7.852], [-5.032, 7.113, 7.852], [-5.032, 10.671, 7.852], [-5.032, 14.229, 7.852], [0.0, 3.555, 7.852], [0.0, 7.113, 7.852], [-5.032, 8.006, 9.108], [-5.032, 11.564, 9.108], [-0.0, 0.89, 9.108], [0.0, 4.448, 9.108], [-0.0, 8.006, 9.108], [-2.516, 8.006, 9.108], [-7.548, 8.006, 9.108], [-7.548, 11.564, 9.108], [2.516, 4.448, 9.108], [-2.516, 4.448, 9.108], [-3.774, 8.895, 9.108], [-3.774, 12.453, 9.108], [1.258, 1.779, 9.108], [1.258, 5.337, 9.108], [-3.774, 5.337, 9.108], [-1.258, 8.895, 9.108], [-6.29, 8.895, 9.108], [-6.29, 12.453, 9.108], [-1.258, 1.779, 9.108], [-1.258, 5.337, 9.108], [-1.258, 9.786, 10.367], [-6.286, 9.789, 10.374], [3.774, 2.669, 10.375], [-1.257, 2.667, 10.374], [-1.262, 6.225, 10.368], [-3.772, 9.788, 10.366], [-8.804, 9.787, 10.374], [1.258, 2.668, 10.377], [1.255, 6.224, 10.373], [-3.777, 6.224, 10.366], [-2.519, 7.113, 10.371], [-2.513, 10.676, 10.367], [-7.547, 10.676, 10.372], [2.516, 3.56, 10.376], [-2.519, 3.554, 10.374], [-5.031, 7.114, 10.368], [-5.03, 10.678, 10.372], [-5.031, 14.234, 10.377], [-0.001, 3.558, 10.375], [-0.004, 7.112, 10.37], [-5.026, 8.035, 11.634], [-5.026, 11.589, 11.637], [0.003, 0.902, 11.651], [-0.009, 4.465, 11.634], [-0.01, 8.016, 11.633], [-2.522, 8.026, 11.63], [-7.54, 8.036, 11.622], [-7.545, 11.575, 11.643], [2.518, 4.465, 11.642], [-2.527, 4.457, 11.635], [-3.771, 8.878, 11.634], [-3.766, 12.441, 11.634], [1.258, 1.767, 11.65], [1.251, 5.323, 11.644], [-3.782, 5.304, 11.63], [-1.259, 8.871, 11.623], [-6.278, 8.886, 11.636], [-6.29, 12.439, 11.64], [-1.258, 1.768, 11.645], [-1.269, 5.316, 11.63], [-1.252, 9.857, 12.846], [-6.263, 9.826, 12.893], [3.765, 2.697, 12.887], [-1.274, 2.725, 12.88], [-1.279, 6.275, 12.858], [-3.752, 9.846, 12.815], [-8.781, 9.807, 12.898], [1.246, 2.722, 12.892], [1.236, 6.252, 12.891], [-3.786, 6.265, 12.813], [-2.538, 7.054, 12.878], [-2.507, 10.609, 12.846], [-7.525, 10.615, 12.88], [2.53, 3.528, 12.89], [-2.535, 3.524, 12.894], [-5.03, 7.053, 12.819], [-5.009, 10.652, 12.884], [-5.014, 14.179, 12.897], [-0.018, 3.532, 12.896], [-0.037, 7.077, 12.869], [-5.915, 15.488, 14.436], [-2.335, 12.144, 14.379], [-2.938, 15.625, 14.42], [-3.684, 18.74, 14.415], [1.119, 7.416, 14.694], [1.077, 10.377, 14.854], [0.286, 13.104, 14.733], [-5.112, 12.425, 14.446], [3.674, 8.284, 14.393], [-1.563, 8.383, 14.399], [-4.448, 14.921, 17.144], [-1.004, 10.376, 17.084], [-1.516, 13.631, 17.13], [-1.962, 16.806, 17.094], [-7.543, 16.377, 17.086], [2.009, 8.814, 17.232], [1.594, 12.082, 17.245], [-3.951, 11.708, 17.151], [-4.998, 18.071, 17.133], [-0.562, 7.035, 17.152], [-5.696, 16.324, 19.736], [-2.174, 11.698, 19.736], [-2.677, 14.9, 19.736], [-3.18, 18.103, 19.736], [1.349, 7.073, 19.736], [0.846, 10.275, 19.736], [0.342, 13.477, 19.736], [-5.193, 13.121, 19.736], [3.865, 8.852, 19.736], [-1.67, 8.496, 19.736], [-4.522, 14.782, 22.299], [-1.0, 10.156, 22.299], [-1.503, 13.358, 22.299], [-2.006, 16.561, 22.299], [-7.541, 16.205, 22.299], [2.02, 8.733, 22.299], [1.516, 11.935, 22.299], [-4.019, 11.58, 22.299], [-5.025, 17.984, 22.299], [-0.496, 6.954, 22.299]]}, "structure_relaxed_by_DFT": {"cell_angstrom": [[5.032, 3.558, 0.0], [-10.064, 10.674, 0.0], [0.0, 0.0, 27.799]], "elements": ["C", "C", "C", "C", "C", "C", "C", "C", "C", "C", "C", "C", "C", "C", "C", "C", "C", "C", "C", "C", "C", "C", "C", "C", "C", "C", "C", "C", "C", "C", "C", "C", "C", "C", "C", "C", "C", "C", "C", "C", "C", "C", "C", "C", "C", "C", "C", "C", "C", "C", "C", "C", "C", "C", "C", "C", "C", "C", "C", "C", "C", "C", "C", "C", "C", "C", "C", "C", "C", "C", "C", "C", "C", "C", "C", "C", "C", "C", "C", "C", "C", "C", "C", "C", "C", "C", "C", "C", "C", "C", "C", "C", "C", "C", "C", "C", "C", "C", "C", "C", "C", "C", "C", "C", "C", "C", "C", "C", "C", "C", "C", "C", "C", "C", "C", "C", "C", "C", "C", "C", "C", "C", "C", "C", "C", "C", "C", "C", "C", "C", "C", "C", "C", "C", "C", "C", "C", "C", "C", "C", "Mg", "Mg", "Mg", "Mg", "Mg", "Mg", "Mg", "Mg", "Mg", "Mg", "Mg", "Mg", "Mg", "Mg", "Mg", "Mg", "Mg", "Mg", "Mg", "Mg", "Mg", "Mg", "Mg", "Mg", "Mg", "Mg", "Mg", "Mg", "Mg", "Mg", "Mg", "Mg", "Mg", "Mg", "Mg", "Mg", "Mg", "Mg", "Mg", "Mg"], "positions_angstrom": [[-1.258, 9.891, 5.503], [-6.29, 9.891, 5.503], [3.774, 2.775, 5.503], [-1.258, 2.775, 5.503], [-1.258, 6.333, 5.503], [-3.774, 9.891, 5.503], [-8.805, 9.891, 5.503], [1.258, 2.775, 5.503], [1.258, 6.333, 5.503], [-3.774, 6.333, 5.503], [-2.516, 7.011, 5.5], [-2.516, 10.569, 5.5], [-7.547, 10.569, 5.5], [2.516, 3.453, 5.5], [-2.516, 3.453, 5.5], [-5.032, 7.011, 5.5], [-5.032, 10.569, 5.5], [-5.032, 14.127, 5.5], [0.0, 3.453, 5.5], [0.0, 7.011, 5.5], [-5.032, 8.039, 6.558], [-5.032, 11.598, 6.558], [0.0, 0.923, 6.558], [0.0, 4.481, 6.558], [0.0, 8.039, 6.558], [-2.516, 8.039, 6.558], [-7.548, 8.039, 6.558], [-7.548, 11.598, 6.558], [2.516, 4.481, 6.558], [-2.516, 4.481, 6.558], [-1.258, 8.861, 6.558], [-6.29, 8.861, 6.558], [-6.29, 12.419, 6.558], [-1.258, 1.745, 6.558], [-1.258, 5.303, 6.558], [-3.774, 8.861, 6.558], [-3.774, 12.419, 6.558], [1.258, 1.745, 6.558], [1.258, 5.303, 6.558], [-3.774, 5.303, 6.558], [-1.258, 9.788, 7.852], [-6.29, 9.788, 7.852], [3.774, 2.672, 7.852], [-1.258, 2.672, 7.852], [-1.258, 6.23, 7.852], [-3.774, 9.788, 7.852], [-8.806, 9.788, 7.852], [1.258, 2.672, 7.852], [1.258, 6.23, 7.852], [-3.774, 6.23, 7.852], [-2.516, 7.113, 7.852], [-2.516, 10.671, 7.852], [-7.548, 10.671, 7.852], [2.516, 3.555, 7.852], [-2.516, 3.555, 7.852], [-5.032, 7.113, 7.852], [-5.032, 10.671, 7.852], [-5.032, 14.229, 7.852], [0.0, 3.555, 7.852], [0.0, 7.113, 7.852], [-5.032, 8.006, 9.108], [-5.032, 11.564, 9.108], [0.0, 0.89, 9.108], [0.0, 4.448, 9.108], [0.0, 8.006, 9.108], [-2.516, 8.006, 9.108], [-7.548, 8.006, 9.108], [-7.548, 11.564, 9.108], [2.516, 4.448, 9.108], [-2.516, 4.448, 9.108], [-3.774, 8.895, 9.108], [-3.774, 12.453, 9.108], [1.258, 1.779, 9.108], [1.258, 5.337, 9.108], [-3.774, 5.337, 9.108], [-1.258, 8.895, 9.108], [-6.29, 8.895, 9.108], [-6.29, 12.453, 9.108], [-1.258, 1.779, 9.108], [-1.258, 5.337, 9.108], [-1.258, 9.788, 10.368], [-6.286, 9.793, 10.371], [3.775, 2.674, 10.371], [-1.259, 2.67, 10.37], [-1.262, 6.226, 10.366], [-3.771, 9.792, 10.367], [-8.804, 9.793, 10.372], [1.258, 2.671, 10.372], [1.255, 6.226, 10.369], [-3.776, 6.226, 10.366], [-2.518, 7.11, 10.371], [-2.513, 10.674, 10.367], [-7.545, 10.674, 10.369], [2.516, 3.555, 10.372], [-2.519, 3.55, 10.371], [-5.031, 7.113, 10.369], [-5.029, 10.676, 10.37], [-5.031, 14.232, 10.372], [-0.001, 3.552, 10.371], [-0.003, 7.107, 10.368], [-5.026, 8.033, 11.64], [-5.026, 11.589, 11.634], [0.003, 0.905, 11.641], [-0.006, 4.458, 11.63], [-0.007, 8.009, 11.632], [-2.519, 8.019, 11.633], [-7.54, 8.036, 11.625], [-7.543, 11.578, 11.638], [2.516, 4.462, 11.634], [-2.524, 4.448, 11.634], [-3.77, 8.88, 11.637], [-3.767, 12.449, 11.632], [1.259, 1.768, 11.64], [1.251, 5.319, 11.635], [-3.781, 5.303, 11.633], [-1.257, 8.873, 11.627], [-6.28, 8.893, 11.636], [-6.289, 12.443, 11.634], [-1.26, 1.768, 11.639], [-1.266, 5.313, 11.627], [-1.25, 9.853, 12.817], [-6.267, 9.835, 12.859], [3.767, 2.716, 12.85], [-1.272, 2.724, 12.85], [-1.275, 6.274, 12.824], [-3.749, 9.864, 12.788], [-8.785, 9.824, 12.872], [1.251, 2.716, 12.858], [1.24, 6.251, 12.851], [-3.784, 6.275, 12.779], [-2.533, 7.048, 12.844], [-2.504, 10.615, 12.811], [-7.529, 10.621, 12.845], [2.529, 3.517, 12.855], [-2.532, 3.507, 12.861], [-5.032, 7.052, 12.802], [-5.013, 10.646, 12.844], [-5.019, 14.187, 12.858], [-0.015, 3.52, 12.863], [-0.032, 7.058, 12.833], [-5.923, 15.496, 14.457], [-2.338, 12.143, 14.391], [-2.96, 15.594, 14.439], [-3.688, 18.693, 14.422], [1.092, 7.382, 14.688], [0.972, 10.337, 14.841], [0.298, 13.107, 14.716], [-5.117, 12.454, 14.441], [3.654, 8.295, 14.408], [-1.644, 8.4, 14.416], [-4.465, 14.897, 17.163], [-1.037, 10.355, 17.133], [-1.541, 13.605, 17.14], [-1.987, 16.806, 17.103], [-7.575, 16.372, 17.126], [1.996, 8.813, 17.249], [1.561, 12.058, 17.262], [-3.977, 11.688, 17.182], [-5.028, 18.066, 17.156], [-0.577, 7.044, 17.169], [-5.679, 16.352, 19.762], [-2.156, 11.726, 19.762], [-2.66, 14.928, 19.762], [-3.163, 18.131, 19.762], [1.366, 7.101, 19.762], [0.863, 10.303, 19.762], [0.36, 13.505, 19.762], [-5.175, 13.15, 19.762], [3.882, 8.88, 19.762], [-1.653, 8.524, 19.762], [-4.504, 14.81, 22.324], [-0.982, 10.184, 22.324], [-1.485, 13.387, 22.324], [-1.989, 16.589, 22.324], [-7.524, 16.233, 22.324], [2.037, 8.761, 22.324], [1.534, 11.964, 22.324], [-4.001, 11.608, 22.324], [-5.008, 18.012, 22.324], [-0.479, 6.982, 22.324]]}, "work_of_adhesion_is_capped": "The calculated work to part is larger than the metal's own work of cohesion, so the work of adhesion is the latter. The work to part is the interface's, and a margin of under about 0.1 J/m² doesn't settle which would break first.", "notes_on_the_results": {"warnings": ["The first layer's atoms have moved sideways against one another by 0.6 Å in rms, so that layer has turned or rearranged under the rest of the film, and the results are for that structure. In PET-MAD this placing takes 2.64 J/m² to part, against a median of 2.64 for all 16."]}, "run_times": ["search of a film's placings with PET-MAD (180 atoms): 158 s on 16 vCPUs (AMD EPYC).", "r²SCAN+rVV10 relaxation of a slab, 5 runs (40 to 180 atoms): 52 to 267 s each on 16 vCPUs (AMD EPYC, Intel Xeon).", "r²SCAN+rVV10 levels of a slab (180 atoms): 77 s on 16 vCPUs (Intel Xeon)."]}